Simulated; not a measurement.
{"formula": "Gd2Cu2Tl", "space_group": "Cmmm", "property": "plasma frequency and Fermi velocity", "method": {"name": "r²SCAN", "program": "The DFT code and BoltzTraP2 26.3.1", "known_error": "In our tests on 28 metals, its plasma frequencies missed the measured ones by 13% in the median and were mostly too high, most of all in the magnets Fe and FeSn, at 1.7 and 2.6 times the measured."}, "notes": ["BoltzTraP2 interpolated the bands from 822 irreducible k-points. The sums over the Fermi surface are at 300 K, without spin–orbit coupling. The plasma frequency is Drude's, unscreened. All electrons are taken to have one mean free path λ, which isn't calculated. Correlations that make electrons heavier are left out.", "These are the figures of the magnetic order that is given, and can change much with that order.", "The remaining notes are on the crystal's structure and ground state.", "r²SCAN can choose the wrong magnetic order in a metal."], "structure": {"cell": {"a": 4.194, "b": 14.11, "c": 3.719}, "sites": [["Gd", "4i", 0, 0.1343, 0], ["Cu", "4j", 0, 0.2975, 0.5], ["Tl", "2c", 0.5, 0, 0.5]], "relaxed_in": "r²SCAN", "starting_structure": "a calculated one, made by putting other elements into a structure from the Materials Project or the Crystallography Open Database and relaxing it with the learned potential PET-OMat"}, "values": {"plasma_frequency_eV": 4.39, "rms_fermi_velocity_1e5_m_per_s": 4.89, "resistivity_times_mean_free_path_1e-16_ohm_m2": 13.4, "lowest_plasma_frequency_eV": 3.45, "highest_plasma_frequency_eV": 4.86, "resistivity_times_mean_free_path_along_best_axis_1e-16_ohm_m2": 10.9, "resistivity_times_mean_free_path_along_worst_axis_1e-16_ohm_m2": 19.4, "spin_polarisation_of_current_percent": -10}, "ground_state": {"method": "r²SCAN", "program": "dft", "energy_above_hull_meV_per_atom": 0, "magnetic_order": "ferromagnetic"}, "notes_on_the_results": {"notes": ["The plasma frequency is 4.86 eV along c, 4.73 along a and 3.45 along b, with a root mean square of 4.39.", "The resistivity times λ is 10.9 × 10⁻¹⁶ Ω m² along c, 12.4 along a and 19.4 along b, with a harmonic mean of 13.4.", "The mean plasma frequency is 2.94 eV for the majority spin and 3.26 eV for the minority spin, which add in squares. In these sums the two spins have 0.41 and 0.27 states per eV and atom, with root-mean-square velocities of 4.23 and 5.73 × 10⁵ m/s. With one relaxation time, the current's spin polarisation is 10%, in favour of the minority spin."]}, "run_times": {"this_property": ["r²SCAN single point with band energies, 6 runs (5 atoms, 768 k-points, spin-polarised): from 19 s (bands at 132 k-points) to 26 s (bands at 411 k-points) on 16 vCPUs (Intel Xeon), summing to 2.4 min.", "BoltzTraP2, band interpolation and Boltzmann transport, 3 runs (5 atoms, 11 bands): from 9 s (308 irreducible k-points) to 15 s (822 irreducible k-points) on 4 vCPUs (AMD EPYC), summing to 36 s.", "Together these used 41 vCPU-minutes."]}}